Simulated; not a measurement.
{"formula": "Ag2AsOF5", "space_group": "Imm2", "property": "electronic permittivity and Born charges", "method": {"name": "HSE06 perturbation theory, with the ions held, on the structure from r²SCAN", "program": "our DFT code", "known_error": "In our tests of HSE06 on 19 crystals without moments, the electronic permittivity was typically 2% from the measured one, and at worst 35% too low."}, "notes": ["The indices and the reflectance, at normal incidence, hold well below the gap and above the vibrations, and the polarisability is by Clausius and Mossotti's relation. A single permittivity is a mean over directions, and the single index and the reflectance follow from the mean electronic permittivity. The principal indices are listed lowest first, and the birefringence is their spread.", "Tensors have x along a and y in the plane of a and b, and a Born tensor is that of the atom at its site's listed position, with a row for each direction of the field. An element's sites are numbered in the structure's order.", "The remaining notes are on the crystal's structure and ground state.", "r²SCAN puts Cu's and Ag's filled d levels too high, so such a compound's gap is typically 1 to 2 eV too narrow, and can close."], "caution": "Some of these results are doubtful; see the notes after them.", "structure": {"cell": {"a": 6.196, "b": 7.875, "c": 6.275}, "sites": [["Ag", "4d", 0, 0.2426, 0], ["As", "2a", 0, 0, 0.4384], ["O", "2a", 0, 0, 0.1694], ["F", "2a", 0, 0, 0.7221], ["F", "4c", 0.2908, 0, 0.4627], ["F", "4d", 0, 0.224, 0.4628]], "relaxed_in": "r²SCAN", "starting_structure": "a calculated one, made by putting other elements into a structure from the Materials Project or the Crystallography Open Database and relaxing it with the learned potential PET-OMat"}, "values": {"electronic_permittivity": 2.23, "refractive_index": 1.49, "principal_refractive_indices": [1.472, 1.504, 1.508], "birefringence": 0.036, "reflectance_below_the_gap": 0.039, "electronic_polarisability_Å3_per_formula_unit": 10.7, "electronic_permittivity_tensor": [[2.17, 0, 0], [0, 2.26, 0], [0, 0, 2.27]], "born_charges_e": [{"site": "Ag", "mean": 1.26, "tensor": [[1.09, 0, 0], [0, 1.56, -0.21], [0, -0.19, 1.13]]}, {"site": "As", "mean": 4.03, "tensor": [[4.41, 0, 0], [0, 3.33, 0], [0, 0, 4.34]]}, {"site": "O", "mean": -1.34, "tensor": [[-0.88, 0, 0], [0, -1.36, 0], [0, 0, -1.77]]}, {"site": "F1", "mean": -0.99, "tensor": [[-0.6, 0, 0], [0, -0.7, 0], [0, 0, -1.66]]}, {"site": "F2", "mean": -1.11, "tensor": [[-1.76, 0, -0.18], [0, -0.91, 0], [-0.25, 0, -0.66]]}, {"site": "F3", "mean": -1.0, "tensor": [[-0.79, 0, 0], [0, -1.29, -0.16], [0, -0.18, -0.93]]}]}, "ground_state": {"method": "r²SCAN", "program": "our DFT code", "energy_above_hull_meV_per_atom": 66, "magnetic_order": "none"}, "repeats": [{"of": "the electrons' response", "report": ["VASP calculated the response to a field from finite fields in HSE06, on the structure from r²SCAN.", "Electronic permittivity ε∞, with the ions held: 2.16 along a, 2.25 along b and 2.26 along c, with a mean of 2.22. Well below the gap and above the vibrations, the mean gives a refractive index of 1.491, and the birefringence is 0.035.", "Born charges in e, as means over directions: Ag +1.26 (principal values +1.05, +1.09 and +1.64), As +4.03 (principal values +3.34, +4.34 and +4.42), O −1.34 (principal values −1.76, −1.38 and −0.90), F1 −0.98 (principal values −1.63, −0.71 and −0.61), F2 −1.11 (principal values −1.79, −0.91 and −0.63), F3 −1.00 (principal values −1.34, −0.87 and −0.80).", "VASP's response to a field is on a fixed k-mesh, and unlike our DFT code's has no test of its own error. We set its finite fields up to 2.5 times as strong as those from which VASP warns of tunnelling."]}], "notes_on_the_results": {"notes": ["The structure's stability wasn't tested in HSE06. In r²SCAN a vibration at Γ is imaginary, at 53i cm⁻¹."]}, "run_times": {"this_property": ["Our DFT code, HSE06 single point (9 atoms, 3×3×3 k-mesh): 14 s on 16 vCPUs (Intel Xeon).", "Our DFT code, HSE06 DFPT permittivity and Born charges with their ground state (9 atoms, 3×3×3 k-mesh, further k-points of its own for the field's response): 24 s on 16 vCPUs (AMD EPYC).", "Together these used 10 vCPU-minutes."]}}